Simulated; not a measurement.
{"material": "I4/mcm V₅Si₃(100) on I-43d Cu₁₅Si₄(100)", "family": "joints between two conductors", "design": {"substrate": "Cu15Si4", "film": "V5Si3", "fit": 1}, "method": "One abrupt interface between two stoichiometric slabs in vacuum, at 0 K, with the film strained to the substrate. Indices are on the axes of each space group's standard setting. Each crystal was relaxed beforehand in r²SCAN+rVV10 in VASP. The learned potential PET-MAD ranked its faces and endings, and with D3 chose the arrangement, and but for magnetic metals and some other magnets set the film's thinning and inner displacements and each slab's far face, which DFT holds as they are. r²SCAN+rVV10 in our DFT code (PAW, 480 eV, dipole correction) relaxed up to 6 Å on each side of the interface, and the same atoms of each slab alone, for up to three pairs of endings. The values are those of the pair with the highest work of separation less the cost of its two cuts, which is the potential's less what the bare slabs gain in DFT.", "check_against_measurements": {"summary": "The works were compared with published values for 30 pairs. The 6 pairs of solid elements, whose values rest on estimated surface energies, were 0.27 J/m² off (root mean square), but the 24 of a metal on a carbide, nitride or boride, mostly measured as liquid drops and then raised by 28% (the median by which the solid metals' calculated surface energies exceed their liquids' measured surface tensions), were 1.3 J/m² too high on average, and their differences hardly beat predicting none (1.15 against 1.26 J/m²). The work functions of 41 faces, nearly all of elements, were 0.31 eV off, and 0.11 eV too low on average. Works between other compounds, and the distance, are unchecked. About a fifth of the library was added after this comparison: most of its magnets, ordered alloys and semimetals, every crystal of over 24 atoms, and those with Pr, Nd or a noble gas.", "properties": {"work of separation": {"bar": "missed, with an error in a change of 1.18 J/m², against a bar of 0.45 and 1.44 for predicting no change", "least_change_taken_as_resolved": "1.45 J/m²"}, "contact potential": {"bar": "missed, with an error in a change of 0.41 eV, against a bar of 0.30 and 0.82 for predicting no change", "least_change_taken_as_resolved": "0.45 eV"}}}, "warnings": ["Only those faces of Cu₁₅Si₄ that have small cells were tried, so it may have one of lower energy.", "Nothing tests how far the two crystals would react in time, or whether this interface could be grown. Other faces, endings or oxygen contents can give very different values."], "substrate": {"formula": "Cu15Si4", "space_group": "I-43d", "lattice_lengths_A": [9.591, 9.591, 9.591], "face": "(100)", "cells_in_the_ending": 1, "outer_planes_before_relaxing": "Cu₂, Cu₂Si₂ at 0.4 Å, Cu₄ at 1.0 Å, Cu₃ at 1.3 Å", "on_the_relaxed_bare_face": "each element's outermost atom lies at a depth of 0.0 Å for Cu and 0.2 Å for Si", "bare_work_function_eV": 4.71}, "film": {"formula": "V5Si3", "space_group": "I4/mcm", "lattice_lengths_A": [9.34, 9.34, 4.69], "face": "(100)", "cells_in_the_ending": 1, "outer_planes_before_relaxing": "V₂, V₂ at 0.5 Å, Si₂ at 1.0 Å, V₂ at 1.9 Å", "on_the_relaxed_bare_face": "each element's outermost atom lies at a depth of 0.0 Å for V and 0.6 Å for Si", "note": "The lattice lengths are the unstrained crystal's, and the bare levels the strained film's.", "bare_work_function_eV": 3.74}, "fit": "2 cells of V₅Si₃(100) on 1 of Cu₁₅Si₄(100), with [001] along [001], in 92.0 Å² and 191 atoms; the film is strained by +2.7% and +2.2% in the plane and −1.0% along its normal", "values": {"work_of_separation_J_per_m2": 3.96, "shortest_distance_across_A": 2.23, "contact_potential_eV": -0.97}, "standard_errors": {"work_of_separation_J_per_m2": 0.03, "contact_potential_eV": 0.02, "shortest_distance_across_A": 0.01}, "definitions": {"work_of_separation_J_per_m2": "The energy to part the interface into two relaxed slabs, with the film still strained.", "shortest_distance_across_A": "The shortest distance between an atom of the substrate and one of the film.", "contact_potential_eV": "The film's work function less the substrate's, on the bare faces that join.", "standard_errors": "Rough allowances for tied endings, a field in a slab, charge in r²SCAN's bands or a semimetal's gap on the k-mesh. They aren't statistical, and leave out the method's own error."}, "search": ["the learned potential PET-MAD, with D3's dispersion, relaxed 126 placings of 9 pairs of endings, and has a work of separation of 4.49 J/m² for this one", "Cu₁₅Si₄ ends, before relaxing and in one cell of its face, in Cu₂, Cu₂Si₂ at 0.4 Å, Cu₄ at 1.0 Å, Cu₃ at 1.3 Å", "V₅Si₃ ends, before relaxing and in one cell of its face, in V₂, V₂ at 0.5 Å, Si₂ at 1.0 Å, V₂ at 1.9 Å"], "other_endings": ["in the same DFT with Cu₁₅Si₄ ending in Cu, Cu₂Si₂ at 0.4 Å, Cu₄ at 1.0 Å, Cu₃ at 1.3 Å (the cut goes through a plane of Cu₂, and leaves it partly filled, with Cu), which ranks 0.04 J/m² behind: contact potential −0.98 eV and work of separation 3.91 J/m², with a bare work function of 4.72 eV for Cu₁₅Si₄ and Si–Cu nearest across (its joined cell's furthest atom, of Cu, moved 0.81 Å)", "in the same DFT with Cu₁₅Si₄ ending in Cu₂Si₂, Cu₄ at 0.6 Å, Cu₃ at 0.9 Å, Cu₂ at 1.2 Å, which ranks 0.06 J/m² behind: contact potential −1.01 eV and work of separation 3.90 J/m², with a bare work function of 4.75 eV for Cu₁₅Si₄ and Si–Cu nearest across (its joined cell's furthest atom, of Cu, moved 1.26 Å; less sure, for a rearranged joined cell)", "another pair of endings ties with the first, in this ranking or in the potential's alone, so its values could have come first"], "bonding": "shortest distance across 2.23 Å (Si–Cu, the film's atom first); contacts within 1.17 times their covalent radii and 0.7 Å of both atoms' shortest: Si–Cu 4.3 per nm² at 2.23–2.38 Å, V–Si 9.8 per nm² at 2.46–3.04 Å, V–Cu 37.0 per nm² at 2.48–3.12 Å", "structure": {"cell_A": [[9.591, 0.0, 0.0], [0.0, 9.591, 0.0], [0.0, 0.0, 38.4]], "symbols": "Cu Cu Si Si Cu Cu Cu Cu Cu Cu Cu Cu Cu Si Si Cu Cu Cu Cu Cu Cu Si Si Cu Cu Cu Cu Cu Cu Cu Cu Cu Si Si Cu Cu Cu Cu Cu Cu Si Si Cu Cu Cu Cu Cu Cu Cu Cu Cu Si Si Cu Cu Cu Cu Cu Cu Si Si Cu Cu Cu Cu Cu Cu Cu Cu Cu Si Si Cu Cu Cu Cu Cu Cu Si Si Cu Cu Cu Cu Cu Cu Cu Cu Cu Si Si Cu Cu Cu Cu Si Si V V V V Si Si V V Si Si V V V V Si Si V V V V Si Si V V Si Si V V V V Si Si V V V V Si Si V V Si Si V V V V Si Si V V V V Si Si V V Si Si V V V V Si Si V V V V Si Si V V Si Si V V V V Si Si V V V V Si Si V V Si Si V V V V", "substrate_atoms": 95, "positions_from_the_learned_potential_A": [[1.45, 3.81, 6.66], [3.34, 5.77, 6.66], [2.88, 1.86, 6.6], [1.92, 7.73, 6.61], [1.12, 0.36, 6.96], [3.67, 9.22, 6.96], [5.64, 7.54, 7.33], [8.74, 2.05, 7.32], [7.19, 9.59, 7.31], [9.23, 7.94, 7.46], [5.16, 1.65, 7.46], [6.84, 3.5, 7.69], [7.54, 6.08, 7.69], [5.24, 5.26, 8.03], [9.15, 4.33, 8.03], [1.33, 5.93, 7.97], [3.46, 3.65, 7.97], [3.53, 7.25, 8.57], [1.26, 2.34, 8.57], [1.53, 8.53, 8.96], [3.27, 1.06, 8.96], [5.25, 9.21, 8.9], [9.14, 0.38, 8.9], [6.86, 1.41, 9.26], [7.52, 8.18, 9.26], [5.19, 3.27, 9.62], [9.19, 6.32, 9.62], [7.19, 4.79, 9.72], [5.57, 6.8, 9.88], [8.82, 2.79, 9.88], [1.12, 4.44, 10.0], [3.68, 5.15, 10.0], [2.83, 2.84, 10.47], [1.97, 6.76, 10.47], [3.52, 8.77, 10.55], [1.28, 0.82, 10.55], [4.85, 1.21, 10.89], [9.53, 8.38, 10.89], [6.15, 8.76, 11.23], [8.24, 0.83, 11.23], [7.6, 6.77, 11.33], [6.78, 2.82, 11.33], [5.87, 5.17, 11.71], [8.51, 4.42, 11.71], [0.84, 2.77, 11.95], [3.96, 6.82, 11.95], [2.4, 4.8, 12.07], [4.42, 3.24, 12.19], [0.37, 6.35, 12.19], [2.02, 8.27, 12.43], [2.77, 1.32, 12.43], [0.44, 0.48, 12.86], [4.34, 9.14, 12.82], [6.38, 1.13, 12.85], [8.02, 8.49, 12.86], [8.43, 2.44, 13.22], [5.97, 7.13, 13.24], [6.32, 3.66, 13.62], [8.05, 5.88, 13.65], [0.47, 4.38, 13.68], [4.31, 5.19, 13.69], [2.11, 6.05, 14.19], [2.73, 3.42, 14.11], [0.4, 8.07, 14.25], [4.41, 1.51, 14.25], [2.37, 0.02, 14.55], [0.77, 2.11, 14.79], [3.93, 7.58, 14.66], [5.97, 9.16, 14.55], [8.42, 0.45, 14.65], [7.77, 7.7, 15.15], [6.61, 1.96, 15.22], [8.28, 3.95, 15.17], [6.03, 5.51, 15.15], [0.12, 6.0, 15.57], [4.72, 3.48, 15.69], [1.71, 4.15, 16.27], [3.72, 5.61, 16.37], [2.89, 1.85, 16.1], [1.83, 7.68, 16.1], [0.59, 0.09, 16.36], [4.29, 9.57, 16.31], [8.49, 1.99, 16.61], [5.74, 7.57, 16.38], [7.1, 9.59, 16.69], [8.89, 7.89, 17.36], [5.46, 1.79, 17.42], [6.8, 3.78, 17.13], [7.67, 5.96, 16.76], [5.65, 6.0, 18.05], [9.19, 4.13, 17.41], [1.23, 6.16, 17.84], [3.43, 3.31, 17.9], [3.58, 7.67, 17.58], [1.1, 2.09, 17.55], [3.48, 1.6, 31.8], [1.08, 7.86, 31.79], [3.48, 6.99, 31.09], [1.08, 2.47, 31.09], [9.47, 9.53, 30.38], [2.28, 9.53, 30.38], [9.47, 4.73, 30.55], [2.28, 4.73, 30.56], [3.48, 2.66, 29.64], [1.07, 6.8, 29.64], [3.47, 7.94, 28.87], [1.08, 1.52, 28.87], [3.47, 5.43, 28.37], [1.08, 4.04, 28.37], [1.08, 8.79, 27.87], [3.47, 0.67, 27.87], [1.07, 6.3, 27.29], [3.47, 3.16, 27.29], [1.08, 2.08, 26.48], [3.47, 7.38, 26.48], [2.27, 4.73, 25.79], [9.47, 4.73, 25.79], [2.27, 9.53, 25.79], [9.47, 9.53, 25.79], [1.07, 7.38, 25.11], [3.47, 2.08, 25.11], [1.08, 3.14, 24.27], [3.47, 6.32, 24.26], [1.07, 0.67, 23.72], [3.48, 8.81, 23.72], [3.46, 4.0, 23.31], [1.04, 5.46, 23.29], [3.48, 1.54, 22.71], [1.07, 7.93, 22.7], [3.47, 6.89, 21.92], [1.06, 2.6, 21.89], [9.48, 9.52, 21.16], [2.29, 9.54, 21.22], [9.45, 4.74, 21.16], [2.27, 4.75, 21.27], [3.47, 2.64, 20.45], [1.11, 6.85, 20.43], [3.51, 7.98, 19.78], [1.11, 1.51, 19.73], [3.42, 5.5, 19.26], [1.21, 4.0, 19.25], [1.26, 8.75, 18.78], [3.42, 0.71, 18.74], [8.27, 1.6, 31.8], [5.88, 7.86, 31.79], [8.28, 6.99, 31.09], [5.87, 2.47, 31.09], [4.67, 9.53, 30.38], [7.08, 9.53, 30.38], [4.68, 4.73, 30.55], [7.08, 4.73, 30.56], [8.28, 2.66, 29.64], [5.87, 6.8, 29.64], [8.27, 7.94, 28.87], [5.87, 1.52, 28.87], [8.27, 5.43, 28.37], [5.88, 4.04, 28.37], [5.87, 8.79, 27.87], [8.27, 0.67, 27.87], [5.87, 6.3, 27.29], [8.27, 3.16, 27.29], [5.87, 2.08, 26.48], [8.27, 7.38, 26.48], [7.07, 4.73, 25.79], [4.67, 4.73, 25.79], [7.07, 9.53, 25.79], [4.67, 9.53, 25.79], [5.87, 7.38, 25.11], [8.27, 2.08, 25.11], [5.87, 3.14, 24.27], [8.27, 6.32, 24.26], [5.88, 0.67, 23.71], [8.27, 8.81, 23.71], [8.28, 4.01, 23.26], [5.89, 5.46, 23.3], [8.26, 1.54, 22.65], [5.88, 7.94, 22.69], [8.27, 6.88, 21.87], [5.87, 2.55, 21.86], [4.7, 9.57, 21.21], [7.1, 9.49, 21.14], [4.65, 4.75, 21.28], [7.05, 4.69, 21.19], [8.28, 2.61, 20.33], [5.88, 6.83, 20.45], [8.33, 7.92, 19.64], [5.93, 1.46, 19.63], [8.17, 5.5, 19.19], [5.66, 3.9, 19.31], [5.86, 8.68, 18.75], [8.42, 0.63, 18.78]], "relaxed_positions_A": [[1.45, 3.81, 6.66], [3.34, 5.77, 6.66], [2.88, 1.86, 6.6], [1.92, 7.73, 6.61], [1.12, 0.36, 6.96], [3.67, 9.22, 6.96], [5.64, 7.54, 7.33], [8.74, 2.05, 7.32], [7.19, 9.59, 7.31], [9.23, 7.94, 7.46], [5.16, 1.65, 7.46], [6.84, 3.5, 7.69], [7.54, 6.08, 7.69], [5.24, 5.26, 8.03], [9.15, 4.33, 8.03], [1.33, 5.93, 7.97], [3.46, 3.65, 7.97], [3.53, 7.25, 8.57], [1.26, 2.34, 8.57], [1.53, 8.53, 8.96], [3.27, 1.06, 8.96], [5.25, 9.21, 8.9], [9.14, 0.38, 8.9], [6.86, 1.41, 9.26], [7.52, 8.18, 9.26], [5.19, 3.27, 9.62], [9.19, 6.32, 9.62], [7.19, 4.79, 9.72], [5.57, 6.8, 9.88], [8.82, 2.79, 9.88], [1.12, 4.44, 10.0], [3.68, 5.15, 10.0], [2.83, 2.84, 10.47], [1.97, 6.76, 10.47], [3.52, 8.77, 10.55], [1.28, 0.82, 10.55], [4.85, 1.21, 10.89], [9.53, 8.38, 10.89], [6.15, 8.76, 11.23], [8.24, 0.83, 11.23], [7.6, 6.77, 11.33], [6.78, 2.82, 11.33], [5.87, 5.17, 11.71], [8.51, 4.42, 11.71], [0.84, 2.77, 11.95], [3.96, 6.82, 11.95], [2.4, 4.8, 12.07], [4.42, 3.24, 12.19], [0.37, 6.35, 12.19], [2.02, 8.27, 12.43], [2.77, 1.32, 12.43], [0.44, 0.47, 12.86], [4.35, 9.14, 12.82], [6.36, 1.12, 12.86], [8.03, 8.49, 12.87], [8.42, 2.43, 13.24], [5.98, 7.14, 13.24], [6.3, 3.65, 13.64], [8.06, 5.89, 13.66], [0.46, 4.37, 13.71], [4.31, 5.19, 13.7], [2.1, 6.05, 14.2], [2.74, 3.44, 14.14], [0.4, 8.04, 14.27], [4.4, 1.52, 14.28], [2.38, 0.02, 14.56], [0.78, 2.1, 14.78], [3.93, 7.57, 14.66], [5.96, 9.17, 14.59], [8.42, 0.44, 14.66], [7.74, 7.69, 15.18], [6.61, 1.96, 15.26], [8.25, 3.95, 15.19], [6.04, 5.53, 15.16], [0.13, 5.97, 15.64], [4.73, 3.49, 15.74], [1.71, 4.11, 16.33], [3.68, 5.62, 16.4], [2.88, 1.86, 16.13], [1.86, 7.67, 16.1], [0.62, 0.1, 16.37], [4.25, 9.54, 16.36], [8.51, 1.98, 16.61], [5.71, 7.57, 16.43], [7.12, 9.57, 16.71], [8.91, 7.9, 17.37], [5.51, 1.75, 17.46], [6.82, 3.77, 17.19], [7.65, 5.97, 16.81], [5.64, 6.03, 18.11], [9.19, 4.12, 17.45], [1.28, 6.2, 17.89], [3.47, 3.29, 17.94], [3.56, 7.65, 17.66], [1.1, 2.06, 17.62], [3.48, 1.61, 31.88], [1.09, 7.87, 31.88], [3.49, 7.0, 31.18], [1.09, 2.48, 31.18], [9.48, 9.53, 30.47], [2.29, 9.53, 30.47], [9.48, 4.74, 30.64], [2.29, 4.74, 30.64], [3.49, 2.67, 29.73], [1.08, 6.8, 29.73], [3.48, 7.94, 28.96], [1.09, 1.53, 28.96], [3.48, 5.43, 28.46], [1.09, 4.04, 28.46], [1.09, 8.8, 27.96], [3.48, 0.68, 27.95], [1.08, 6.31, 27.38], [3.48, 3.17, 27.38], [1.09, 2.08, 26.57], [3.48, 7.39, 26.57], [2.28, 4.74, 25.88], [9.48, 4.74, 25.88], [2.28, 9.53, 25.88], [9.48, 9.53, 25.88], [1.08, 7.39, 25.2], [3.48, 2.08, 25.2], [1.08, 3.15, 24.35], [3.48, 6.32, 24.35], [1.08, 0.66, 23.8], [3.48, 8.82, 23.8], [3.47, 4.01, 23.39], [1.04, 5.46, 23.36], [3.49, 1.56, 22.79], [1.06, 7.92, 22.78], [3.47, 6.9, 22.01], [1.05, 2.6, 21.98], [9.48, 9.51, 21.26], [2.29, 9.54, 21.33], [9.46, 4.75, 21.2], [2.27, 4.75, 21.34], [3.48, 2.64, 20.52], [1.13, 6.87, 20.49], [3.49, 8.0, 19.87], [1.13, 1.51, 19.81], [3.45, 5.48, 19.32], [1.25, 4.01, 19.29], [1.23, 8.79, 18.86], [3.44, 0.71, 18.83], [8.28, 1.61, 31.88], [5.88, 7.87, 31.88], [8.29, 7.0, 31.18], [5.88, 2.48, 31.18], [4.68, 9.53, 30.47], [7.09, 9.53, 30.47], [4.68, 4.74, 30.64], [7.09, 4.74, 30.64], [8.29, 2.67, 29.73], [5.88, 6.8, 29.73], [8.28, 7.94, 28.96], [5.88, 1.53, 28.96], [8.28, 5.43, 28.46], [5.88, 4.04, 28.46], [5.88, 8.8, 27.96], [8.28, 0.68, 27.95], [5.88, 6.31, 27.38], [8.28, 3.17, 27.38], [5.88, 2.08, 26.57], [8.28, 7.39, 26.57], [7.08, 4.74, 25.88], [4.68, 4.74, 25.88], [7.08, 9.53, 25.88], [4.68, 9.53, 25.88], [5.88, 7.39, 25.2], [8.28, 2.08, 25.2], [5.88, 3.15, 24.35], [8.28, 6.32, 24.35], [5.89, 0.67, 23.79], [8.28, 8.81, 23.79], [8.29, 4.04, 23.32], [5.91, 5.47, 23.38], [8.27, 1.55, 22.74], [5.89, 7.94, 22.77], [8.27, 6.88, 21.95], [5.88, 2.56, 21.94], [4.7, 9.57, 21.29], [7.1, 9.5, 21.24], [4.66, 4.76, 21.37], [7.06, 4.7, 21.26], [8.28, 2.61, 20.42], [5.88, 6.85, 20.53], [8.34, 7.93, 19.69], [5.93, 1.46, 19.71], [8.14, 5.5, 19.22], [5.64, 3.92, 19.37], [5.86, 8.69, 18.81], [8.41, 0.66, 18.85]], "largest_force_eV_per_A": 0.034}, "run_times": ["structure search with the learned potential PET-MAD and D3 (191 atoms): 1,110 s on 16 vCPUs (AMD EPYC).", "r²SCAN+rVV10 relaxation of a slab in our DFT code, 7 runs (95 to 191 atoms): 99 to 678 s each on 16 vCPUs (AMD EPYC, Intel Xeon).", "r²SCAN+rVV10 single point of a slab in our DFT code, 3 runs (191 atoms): 334 to 560 s each on 60 vCPUs (AMD EPYC, Intel Xeon).", "r²SCAN+rVV10 single point of a slab in our DFT code, 4 runs (95 to 96 atoms): 68 to 249 s each on 16 vCPUs (AMD EPYC, Intel Xeon)."]}